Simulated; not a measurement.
{"material": "MoN on GaN(10-10)", "family": "contacts to nitride semiconductors", "design": {"semiconductor": "GaN", "face": "(10-10)", "contact": "MoN"}, "name": "MoN on GaN(10-10)", "semiconductor": "GaN", "semiconductor_face": "(10-10)", "contact": "MoN", "contact_structure": "rock salt", "contact_space_group": "Fm-3m", "spin": "none, so any magnetic order is left out", "terminating_element": null, "segregated_element": null, "method": "Periodic cells of alternating semiconductor and contact, each with two interfaces and its own orientation of the contact, which takes the strain. The learned potential PET-MAD chose each cell's endings and arrangement. Our DFT code then relaxed all but the semiconductor's middle in r²SCAN (PAW, 480 eV). A barrier joins r²SCAN's Fermi level to the bulk's HSE06 band edges through the electrostatic potential in that middle, with spin–orbit coupling in the valence edge. It and the interface energy are means of the cell's two interfaces. The interface energy is against the bulk semiconductor and a bulk supercell of the strained contact that is free to distort, at the chemical potentials given, which are in the middle of any range that is left free, and against the pure element for any added atoms. That supercell has the area in which the cell was searched, and is at least 8 Å thick. The interface energy with no reservoir has each cell at the potentials that favour it least, of those that the two crystals allow. A relaxation has settled once its forces are under 0.12 eV/Å and the next step promises under 0.03 eV, or once they are under 0.35 eV/Å and two steps have gained under 0.03 eV.", "check_against_measurements": {"summary": "This method failed its comparison with measurements on such contacts. Against published electron barriers of 13 contacts on GaN and AlN, it was 1.16 eV off (root mean square), though studies of n-type and p-type layers differ by more than that among themselves. Within one study, the difference between two contacts was 1.00 eV off, which is worse than the 0.42 eV of predicting none. AlGaN₂, BN, most compounds and interface energies are unchecked. That comparison came before the search was made to favour stoichiometric faces, and a rerun of most of its cases was still worse than predicting none. The calculated gaps of GaN and AlN are 3.15 and 5.61 eV, against a measured 3.43 (Liu et al., MRS Proceedings) and 6.02 (Physical Review B 82, 075208, 2010). So these values are this method's, and aren't known to be a real contact's.", "properties": {}}, "notes": ["with one cell, the barrier is that of the arrangement found, and another search could give a different one", "every interface is clean and at 0 K; the search lets the outer 3 to 4 Å of each crystal mix, which for a reactive metal can take up most or all of the contact, as that may be only 11 Å thick", "the search is short and can miss the lowest arrangement, and the barriers have no image lowering or band bending", "the k-mesh is shifted to leave out the zone's centre, so states at a band's very edge aren't sampled; a negative barrier means that the Fermi level lies in the band, and its size is rough", "VASP supplied the band edges' small steps from the k-mesh to the true extrema, and the spin–orbit shift"], "electron_barrier_eV": 0.98, "hole_barrier_eV": 2.17, "hse06_band_gap_eV": 3.15, "interface_energy_J_per_m2": 1.04, "interface_energy_with_no_reservoir_J_per_m2": 1.08, "values_are": "means over the cells", "cells_without_a_result": 0, "barrier_standard_error_eV": 0.42, "barrier_standard_error_is": "from the difference between a cell's two interfaces", "chemical_potentials_against_the_elements_eV": {"Ga": -1.22, "N": -0.08, "Mo": -0.08}, "cells": [{"contact_face": "(111)", "contact_strains_percent": [4.3, -1.9], "area_angstrom2": 33.1, "formula": "Ga30Mo22N54", "electron_barrier_eV": 0.98, "hole_barrier_eV": 2.17, "interface_energy_J_per_m2": 1.04, "rough_electron_barriers_at_the_semiconductors_upper_and_lower_faces_from_the_field_in_its_middle_eV": [1.39, 0.56], "k_mesh": [6, 6, 1], "largest_force_eV_per_angstrom": 0.073, "relaxation_settled": true, "thickest_mixed_layer_angstrom": 0.0, "contact_atoms": 42, "contact_atoms_over_3.6_angstrom_from_the_semiconductors": 28, "structure_from_the_learned_potential": {"lattice_angstrom": [[3.188, 5.194, 0.0], [-3.188, 5.194, 0.0], [0.652, 0.464, 36.473]], "species": ["Mo", "Mo", "Mo", "Mo", "N", "N", "N", "N", "Mo", "Mo", "N", "N", "N", "N", "Ga", "Ga", "Ga", "Ga", "N", "N", "N", "N", "Ga", "Ga", "Ga", "N", "Ga", "N", "Ga", "N", "Ga", "N", "Ga", "N", "Ga", "N", "Ga", "N", "Ga", "N", "Ga", "N", "Ga", "N", "Ga", "N", "Ga", "N", "Ga", "N", "Ga", "N", "Ga", "N", "Ga", "N", "Ga", "Ga", "N", "N", "Ga", "Ga", "N", "N", "N", "N", "Ga", "Ga", "Ga", "Ga", "N", "N", "N", "N", "Mo", "Mo", "N", "N", "Mo", "Mo", "N", "N", "Mo", "Mo", "Mo", "Mo", "N", "N", "N", "N", "Mo", "Mo", "Mo", "Mo", "N", "N", "N", "N", "Mo", "Mo", "Mo", "Mo", "N", "N", "N", "N"], "cartesian_positions_angstrom": [[-1.595, 6.877, -13.678], [-0.189, 4.547, -13.66], [0.197, 9.742, -13.65], [1.599, 7.312, -13.444], [1.592, 5.391, -12.64], [-0.062, 7.929, -12.569], [0.061, 2.738, -12.566], [-1.593, 5.348, -12.218], [1.593, 3.63, -11.777], [-1.594, 5.216, -10.194], [1.593, 3.24, -9.983], [-1.595, 3.421, -9.857], [-0.144, 5.87, -9.238], [0.144, 0.675, -9.238], [0.006, 2.608, -9.142], [-0.008, 7.802, -9.142], [0.0, 10.374, -7.362], [-0.0, 5.18, -7.363], [0.002, 3.23, -7.327], [-0.004, 8.424, -7.326], [1.594, 5.834, -6.476], [-1.594, 5.826, -6.447], [1.594, 7.79, -6.414], [-1.594, 7.78, -6.41], [1.594, 5.196, -4.596], [1.594, 3.242, -4.598], [-1.594, 5.192, -4.588], [-1.595, 3.237, -4.597], [0.0, 2.599, -3.682], [0.0, 0.642, -3.682], [0.0, 7.792, -3.682], [0.0, 5.836, -3.682], [0.0, 0.002, -1.841], [0.0, 8.433, -1.841], [0.0, 5.196, -1.841], [0.0, 3.239, -1.841], [1.594, 2.599, -0.92], [-1.594, 5.836, -0.92], [-1.594, 2.599, -0.92], [1.594, 5.836, -0.92], [-1.594, 5.196, 0.92], [-1.594, 3.239, 0.92], [1.594, 5.196, 0.92], [1.594, 3.239, 0.92], [0.0, 7.792, 1.841], [0.0, 5.836, 1.841], [0.0, 2.599, 1.841], [0.0, 0.642, 1.841], [0.0, 5.196, 3.682], [0.0, 3.239, 3.682], [0.0, 0.002, 3.682], [0.0, 8.433, 3.682], [-1.594, 2.597, 4.588], [1.594, 5.835, 4.606], [1.595, 2.597, 4.588], [-1.594, 5.836, 4.606], [-1.593, 5.196, 6.442], [1.595, 5.196, 6.442], [-1.594, 3.24, 6.429], [1.595, 3.24, 6.429], [0.001, 2.598, 7.328], [0.001, 7.791, 7.329], [0.001, 5.835, 7.372], [0.001, 0.641, 7.371], [-0.002, 3.245, 9.166], [-0.002, 8.438, 9.168], [0.002, 5.202, 9.218], [0.001, 10.394, 9.217], [1.592, 7.788, 10.048], [-1.599, 7.787, 10.047], [1.599, 5.852, 10.143], [-1.592, 5.851, 10.144], [-1.575, 3.419, 11.792], [1.602, 3.42, 11.788], [1.589, 5.328, 12.195], [-1.601, 5.325, 12.196], [0.002, 6.497, 12.431], [0.002, 1.305, 12.451], [-0.049, 3.18, 13.142], [-0.053, 8.372, 13.121], [-1.611, 4.369, 14.278], [1.565, 4.369, 14.268], [-0.112, 5.802, 14.353], [-0.104, 0.58, 14.353], [-0.973, 2.884, 15.616], [-0.96, 8.061, 15.555], [0.562, 8.694, 16.761], [2.322, 6.154, 16.503], [-0.879, 6.167, 16.465], [0.633, 3.491, 16.767], [0.657, 1.641, 17.811], [-0.969, 4.597, 17.745], [2.232, 4.667, 17.888], [0.641, 6.832, 17.805], [-0.937, 7.836, 18.95], [0.56, 5.041, 19.17], [-2.478, 5.038, 19.18], [-0.94, 2.692, 18.875], [2.235, 6.007, 20.193], [0.674, 8.262, 20.186], [0.633, 3.071, 20.193], [-0.948, 6.175, 20.378], [0.547, 1.507, 21.583], [-0.952, 4.111, 21.44], [2.222, 4.164, 21.459], [0.74, 6.71, 21.58]]}, "structure_relaxed_in_r2scan": {"lattice_angstrom": [[3.188, 5.194, 0.0], [-3.188, 5.194, 0.0], [0.616, 0.382, 36.456]], "species": ["Mo", "Mo", "Mo", "Mo", "N", "N", "N", "N", "Mo", "Mo", "N", "N", "N", "N", "Ga", "Ga", "Ga", "Ga", "N", "N", "N", "N", "Ga", "Ga", "Ga", "N", "Ga", "N", "Ga", "N", "Ga", "N", "Ga", "N", "Ga", "N", "Ga", "N", "Ga", "N", "Ga", "N", "Ga", "N", "Ga", "N", "Ga", "N", "Ga", "N", "Ga", "N", "Ga", "N", "Ga", "N", "Ga", "Ga", "N", "N", "Ga", "Ga", "N", "N", "N", "N", "Ga", "Ga", "Ga", "Ga", "N", "N", "N", "N", "Mo", "Mo", "N", "N", "Mo", "Mo", "N", "N", "Mo", "Mo", "Mo", "Mo", "N", "N", "N", "N", "Mo", "Mo", "Mo", "Mo", "N", "N", "N", "N", "Mo", "Mo", "Mo", "Mo", "N", "N", "N", "N"], "cartesian_positions_angstrom": [[-1.593, 6.911, -13.633], [-0.192, 4.621, -13.64], [0.214, 9.818, -13.622], [1.599, 7.467, -13.363], [1.599, 5.443, -12.632], [-0.046, 8.022, -12.464], [0.045, 2.83, -12.465], [-1.593, 5.431, -12.173], [1.593, 3.697, -11.724], [-1.593, 5.234, -10.189], [1.592, 3.269, -9.925], [-1.595, 3.436, -9.851], [-0.132, 5.882, -9.227], [0.133, 0.688, -9.227], [-0.006, 2.612, -9.136], [0.003, 7.807, -9.138], [-0.001, 10.384, -7.38], [0.001, 5.19, -7.379], [0.001, 3.244, -7.308], [-0.002, 8.438, -7.309], [1.594, 5.841, -6.472], [-1.594, 5.833, -6.44], [1.594, 7.798, -6.414], [-1.594, 7.786, -6.414], [1.594, 5.198, -4.606], [1.594, 3.245, -4.59], [-1.594, 5.195, -4.598], [-1.594, 3.239, -4.587], [0.0, 2.599, -3.682], [0.0, 0.642, -3.682], [0.0, 7.792, -3.682], [0.0, 5.836, -3.682], [0.0, 0.002, -1.841], [0.0, 8.433, -1.841], [0.0, 5.196, -1.841], [0.0, 3.239, -1.841], [1.594, 2.599, -0.92], [-1.594, 5.836, -0.92], [-1.594, 2.599, -0.92], [1.594, 5.836, -0.92], [-1.594, 5.196, 0.92], [-1.594, 3.239, 0.92], [1.594, 5.196, 0.92], [1.594, 3.239, 0.92], [0.0, 7.792, 1.841], [0.0, 5.836, 1.841], [0.0, 2.599, 1.841], [0.0, 0.642, 1.841], [0.0, 5.196, 3.682], [0.0, 3.239, 3.682], [0.0, 0.002, 3.682], [0.0, 8.433, 3.682], [-1.594, 2.598, 4.596], [1.594, 5.837, 4.597], [1.595, 2.598, 4.596], [-1.594, 5.837, 4.597], [-1.592, 5.202, 6.446], [1.597, 5.202, 6.446], [-1.591, 3.246, 6.424], [1.598, 3.246, 6.423], [0.004, 2.605, 7.336], [0.003, 7.8, 7.337], [0.003, 5.844, 7.363], [0.003, 0.65, 7.362], [0.006, 3.261, 9.159], [0.005, 8.453, 9.161], [0.004, 5.215, 9.227], [0.004, 10.407, 9.226], [1.6, 7.797, 10.047], [-1.591, 7.803, 10.054], [1.601, 5.861, 10.132], [-1.591, 5.866, 10.13], [-1.564, 3.414, 11.801], [1.613, 3.419, 11.814], [1.594, 5.333, 12.234], [-1.602, 5.328, 12.222], [0.006, 6.518, 12.346], [0.007, 1.326, 12.365], [-0.042, 3.131, 13.174], [-0.025, 8.322, 13.15], [-1.61, 4.257, 14.268], [1.587, 4.289, 14.286], [-0.092, 5.761, 14.269], [-0.063, 0.546, 14.271], [-0.97, 2.754, 15.625], [-0.98, 7.954, 15.585], [0.521, 8.624, 16.76], [2.317, 6.092, 16.518], [-0.86, 6.046, 16.385], [0.625, 3.438, 16.77], [0.698, 1.576, 17.81], [-1.013, 4.494, 17.674], [2.192, 4.654, 17.929], [0.528, 6.762, 17.825], [-0.953, 7.86, 19.038], [0.498, 4.982, 19.176], [-2.487, 4.998, 19.18], [-0.965, 2.532, 18.786], [2.201, 5.918, 20.221], [0.737, 8.199, 20.154], [0.54, 3.018, 20.17], [-0.978, 6.2, 20.402], [0.541, 1.521, 21.595], [-0.99, 4.036, 21.441], [2.166, 4.151, 21.506], [0.681, 6.744, 21.599]]}}], "notes_on_the_results": {"notes": ["at this strain the contact's ideal crystal is unstable, and distorts in the cell as it does in the bulk; the interface energy is rough, since a thin film needn't distort just as that bulk does, and each 0.03 eV an atom between them is worth about 0.3 J/m², or 29% of the interface energy", "the learned potential has this contact's own cell up to 44% from r²SCAN's, so its choice of cells is less sure"]}, "run_times": ["structure search with the learned potential PET-MAD (106 atoms): 455 s on 16 vCPUs (AMD EPYC).", "r²SCAN relaxation in our DFT code (106 atoms): 534 s on 16 vCPUs (Intel Xeon).", "r²SCAN single point in our DFT code (106 atoms): 481 s on 16 vCPUs (Intel Xeon).", "relaxation of the strained bulk contact with the learned potential PET-MAD (2 atoms): 17 s on 4 vCPUs (AMD EPYC).", "relaxations of a shaken bulk supercell with the learned potential PET-MAD (32 atoms): 38 s on 16 vCPUs (Intel Xeon).", "r²SCAN relaxation of a bulk supercell of the contact in our DFT code (32 atoms): 19 s on 16 vCPUs (AMD EPYC).", "r²SCAN single point of a bulk supercell of the contact in our DFT code, 2 runs (32 atoms): 36 to 46 s each on 16 vCPUs (Intel Xeon).", "r²SCAN single points of the bulk references in our DFT code (2 atoms): 6 s on 16 vCPUs (AMD EPYC)."]}